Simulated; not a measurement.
{"formula": "Sr2Pd3AgBi4", "space_group": "P-4m2", "property": "relaxed structure and formation energy", "method": {"name": "r²SCAN+rVV10", "program": "dft"}, "notes": ["A learned potential took the relaxation's first steps, and DFT finished it. No distortion of lower symmetry was looked for, except any that an order of spins or orbitals brings, so the crystal may be unstable against one.", "The values with spin–orbit coupling rest on a further run, with no atom moved. All the others leave it out. In our tests on four compounds of Pb, formation energies lay 0.12 eV per atom below measured enthalpies on average without the coupling, and 0.03 below with it.", "The hull is built from a list of measured and predicted phases of these elements, in the same method. Most of those were relaxed by a learned potential and then loosely by DFT, which in a few left the potential's cell as it was.", "In our tests the cohesive energies of 22 transition metals missed by 0.4 eV per atom on average, and a compound carries its elements' errors in proportion.", "Without spin–orbit coupling, which lowers free atoms of Tl, Pb, Bi and Po, the cohesive energy is too high.", "The states at the Fermi level are averaged over about 0.1 eV.", "A label such as Pd1 counts that element's sites, in the structure's order.", "Our list of phases has no other structure of this formula, so none was compared."], "structure": {"cell": {"a": 4.794, "c": 11.17}, "sites": [["Sr", "2g", 0, 0.5, 0.2403], ["Pd", "1a", 0, 0, 0], ["Pd", "2g", 0, 0.5, 0.6258], ["Ag", "1b", 0.5, 0.5, 0], ["Bi", "1c", 0.5, 0.5, 0.5], ["Bi", "1d", 0, 0, 0.5], ["Bi", "2g", 0, 0.5, 0.866]], "relaxed_in": "r²SCAN+rVV10", "before_relaxation": {"source": "a calculated one from the Alexandria database", "space_group": "P-4m2", "cell": {"a": 4.849, "c": 11.42}, "sites": [["Sr", "2g", 0, 0.5, 0.2384], ["Pd", "1a", 0, 0, 0], ["Pd", "2g", 0, 0.5, 0.6285], ["Ag", "1b", 0.5, 0.5, 0], ["Bi", "1c", 0.5, 0.5, 0.5], ["Bi", "1d", 0, 0, 0.5], ["Bi", "2g", 0, 0.5, 0.8665]]}}, "values": {"formation_energy_eV_per_atom": -0.568, "energy_above_hull_meV_per_atom": 26, "cohesive_energy_eV_per_atom": 3.63, "band_gap_eV": 0.0, "states_at_fermi_level_per_eV_per_atom": 0.38, "unenhanced_sommerfeld_coefficient_mJ_per_K2_per_mol_of_atoms": 0.9, "density_g_per_cm3": 9.3, "volume_Å3_per_atom": 25.67, "magnetic_order": "none", "formation_energy_with_spin_orbit_eV_per_atom": -0.53, "band_gap_with_spin_orbit_eV": 0.0, "states_at_fermi_level_with_spin_orbit_per_eV_per_atom": 0.37, "dimensions_of_bonding": 3, "is_polar": false, "nearest_neighbours_Å": {"Pd–Bi": 2.68, "Ag–Bi": 2.83, "Sr–Bi": 3.59}, "neighbours": {"Sr": "8 Bi (4 at 3.59 and 4 at 3.76 Å), 6 Pd (2 at 3.60 and 4 at 3.71 Å) and 2 Ag at 3.60 Å [1 more Bi at 4.18 Å]", "Pd1": "4 Bi at 2.83 Å, 4 Ag at 3.39 Å and 4 Sr at 3.60 Å", "Pd2": "5 Bi (1 at 2.68 and 4 at 2.78 Å) and 4 Sr at 3.71 Å", "Ag": "4 Bi at 2.83 Å, 4 Pd at 3.39 Å and 4 Sr at 3.60 Å", "Bi1 and Bi2": "4 Pd at 2.78 Å, 4 Bi at 3.39 Å and 4 Sr at 3.76 Å [distorted cuboctahedron]", "Bi3": "3 Pd (1 at 2.68 and 2 at 2.83 Å), 2 Ag at 2.83 Å and 4 Sr at 3.59 Å [1 more Sr at 4.18 Å]"}, "lowest_mixture_of_other_formulas": [{"formula": "Sr2Pd3Bi4", "space_group": "I4/mmm", "share_of_atoms": 0.9, "formation_energy_eV_per_atom": -0.66, "structure_is_by_analogy": true}, {"formula": "Ag", "share_of_atoms": 0.1}], "energy_above_that_mixture_meV_per_atom": 26}, "notes_on_the_results": {"notes": ["The formation energy is relative to fcc Sr (ferromagnetic in r²SCAN+rVV10, unlike the real metal; the moments lower that metal by about 8 meV per Sr atom), fcc Pd (ferromagnetic in r²SCAN+rVV10, unlike the real metal; the moments lower that metal by about 10 meV per Pd atom), fcc Ag and rhombohedral Bi.", "No lower state came from starting with parallel spins."], "on_the_method": {"known_error": "On compounds with a large volume per atom in our tests, it missed measured formation enthalpies by 0.06 eV per atom and volumes by 1.7% on average. Its competing phases and elements may have used any of our builds. Put on one zero, their energies agreed within 0.13 meV per atom in nine of ten, but about one magnetic run in fifty ended in another state."}}, "run_times": {"relaxation_and_ground_state": ["The learned potential PET-MAD, first guess at the structure, which DFT may not use (10 atoms): 10 s on 4 vCPUs (Intel Xeon).", "r²SCAN+rVV10 single point, 5 runs (10 atoms): from 11 s (128 k-points, light settings) to 30 s (384 k-points) on 4 vCPUs (AMD EPYC), summing to 86 s.", "r²SCAN+rVV10 relaxation (10 atoms, 144 k-points, 5 steps): 15 s on 16 vCPUs (AMD EPYC).", "r²SCAN+rVV10 single point with band energies (10 atoms, 192 k-points, bands at 101 k-points): 17 s on 16 vCPUs (AMD EPYC).", "r²SCAN+rVV10 single point with density of states (10 atoms, 72 k-points, 576-point k-mesh for the density of states): 13 s on 16 vCPUs (AMD EPYC).", "r²SCAN+rVV10+SOC single point with density of states (10 atoms, 72 k-points, 576-point k-mesh for the density of states): 34 s on 16 vCPUs (AMD EPYC).", "Together these used 27 vCPU-minutes."]}}